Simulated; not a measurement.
{"formula": "PdSiF6", "space_group": "R-3", "property": "band gap", "method": {"name": "HSE06, without phonons or spin–orbit coupling", "program": "dft", "known_error": "In our one test on a magnet of a 4d or 5d metal HSE06's gap was about 2 eV wider than the measured one, and in 44 magnetic insulators of 3d metals it missed by 0.7 eV on average."}, "notes": ["The least direct gap is taken within one spin.", "Excitations within a partly filled d shell can absorb light far below this gap.", "Coordinates of k are in the reciprocal axes of the conventional cell.", "The remaining notes are on the crystal's structure and ground state.", "r²SCAN can choose the wrong magnetic order, or give one to a crystal that really has none."], "caution": "The crystal's structure or ground state is in some doubt; see the notes after the results.", "values": {"band_gap_eV": 4.36, "gap_type": "between opposite spins", "valence_top_at": "zone-boundary point k = (0.5, 0, 0.5)", "conduction_bottom_at": "zone-boundary point k = (0, 0.5, 1)", "least_direct_gap_eV": 4.5, "least_direct_gap_at": "zone-boundary point k = (0, 0.5, 1)"}, "structure": {"cell": {"a": 4.914, "c": 13.374}, "sites": [["Pd", "3a", 0, 0, 0], ["Si", "3b", 0, 0, 0.5], ["F", "18f", -0.0028, 0.2804, 0.5729]], "relaxed_in": "r²SCAN", "starting_structure": "a calculated one from the Alexandria database"}, "ground_state": {"method": "r²SCAN", "program": "dft", "energy_above_hull_meV_per_atom": 0, "band_gap_eV": 2.56, "magnetic_order": "ferromagnetic", "kind_of_order_is_decided_in_this_method": false}, "notes_on_the_results": {"notes": ["The valence top is in the majority spin, and the conduction bottom in the other.", "The remaining notes are on the crystal's structure and ground state.", "The magnetic order is undecided, since the lowest states are too close to rank with confidence.", "The gap depends on the order: in r²SCAN and on the same k-points, another state, with opposed spins and no net moment, has a gap that is 0.05 eV wider."]}, "run_times": {"this_property": ["HSE06 single point with band energies (8 atoms, 98 k-points, bands at 3 k-points, spin-polarised): 43 s on 16 vCPUs (AMD EPYC)."]}}